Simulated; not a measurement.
{"formula": "MgNiO3", "space_group": "R-3", "property": "large polarons", "method": {"name": "r²SCAN+U (U = 2.4 eV on Ni), by Fröhlich's model and Feynman's solution of it, from the band masses, the Born charges and the vibrations at Γ", "program": "dft", "known_error": "In our tests on six simple semiconductors and halides, the electrons' coupling lay within 20% of the value that follows from measurements in five (listed by Devreese, arXiv:cond-mat/0004497) and was half of it in CuCl (whose measured phonon we took from memory), and holes, edges of d or f bands and compounds of Pb, Bi or Po weren't tested."}, "notes": ["Masses are in electron masses, at the polar phonons' energy from each band edge, and α is the Fröhlich coupling. The model leaves out short-range forces, which can trap a carrier whatever its α.", "Here k is in the reciprocal vectors of the cell that is given.", "The remaining notes are on the crystal's structure and ground state.", "In a compound of low-spin Fe, Co or Ni without moments, the gap in r²SCAN+U can be too wide as well as too narrow."], "caution": "Some of these results are doubtful; see the notes after them.", "values": {"electron_frohlich_coupling": 1.8, "electron_polaron_binding_meV": 127, "electron_polaron_mass_m_e": 9.1, "hole_frohlich_coupling": 1.7, "hole_polaron_binding_meV": 119, "hole_polaron_mass_m_e": 7.2, "mean_longitudinal_polar_phonon_meV": 69}, "structure": {"cell": {"a": 4.879, "c": 13.52}, "sites": [["Mg", "6c", 0, 0, 0.1393], ["Ni", "6c", 0, 0, 0.3396], ["O", "18f", 0.0182, 0.3778, 0.923]], "relaxed_in": "r²SCAN+U (U = 2.4 eV on Ni)", "starting_structure": "a guess, made by putting other elements into another crystal's structure, and relaxing or resizing it with learned potentials"}, "ground_state": {"method": "r²SCAN+U", "program": "dft", "energy_above_hull_meV_per_atom": 78, "magnetic_order": "none"}, "notes_on_the_results": {"notes": ["ε∞ is 6.97 and ε₀ is 11.0, and 1/ε∞ − 1/ε₀, as a mean over directions, is 0.0539. The longitudinal polar modes that screen most lie between 42 and 88 meV.", "Electrons, at a point near k = (0.6, −0.33, 1.05): the conductivity mass is 6.3, and α uses ⟨√m⟩² = 5.6. Summed over the polar modes, α is 1.80, and with a mean phonon of 69 meV the length √(ħ/2mω) is 3.2 Å. The polaron is bound by 127 meV, and its mass is 9.1. By direction and band, the masses run from about 3.0 to 10 or more, so one mass stands for them only roughly. So heavy a carrier, with so short a length, may really be a small polaron, which this model doesn't describe. Many carriers would lie further from the edge than the band was followed, so the conductivity mass and the polaron's mass are rough.", "Holes, at a point near k = (0.36, 0.16, 0.67): the conductivity mass is 5.1, and α uses ⟨√m⟩² = 4.8. Summed over the polar modes, α is 1.70, and with a mean phonon of 69 meV the length √(ħ/2mω) is 3.4 Å. The polaron is bound by 119 meV, and its mass is 7.2. By direction and band, the masses run from about 2.9 to 12 or more, so one mass stands for them only roughly. So heavy a carrier, with so short a length, may really be a small polaron, which this model doesn't describe.", "Each band within 0.12 eV of an edge is calculated out to 0.4 Å⁻¹ from it, and interpolated smoothly between the calculated directions. The conductivity mass is from the carriers' mean squared speed in those bands, by Boltzmann's weights. Their kT is set to two fifths of the phonons' energy, so that a parabolic band's current would be carried at that energy.", "For the coupling and the range of masses, a band is taken as a parabola in each direction, which understates α and the polaron's mass where it flattens further out. Where it doesn't reach the phonons' energy, the parabola is fitted where it comes nearest to that, and is rough. In the coupling, a split-off band counts by its Boltzmann factor at 300 K, or is left out if it's over 0.04 eV away and flat in some direction. A polaron's mass is the conductivity mass times the factor that Feynman's whole solution gives for the ellipsoid that best fits its band."]}, "run_times": {"this_property": ["r²SCAN+U DFPT Γ-point phonons, permittivity and Born charges with their ground state (10 atoms, 196 k-points, 256-point k-mesh for the field's response in a reduced basis): 4.2 min on 16 vCPUs (AMD EPYC).", "r²SCAN+U single point with band energies, 2 runs (10 atoms, 432 k-points, bands at 393 k-points): 8 to 10 s each on 16 vCPUs (AMD EPYC).", "r²SCAN+U single point with band energies, 2 runs (10 atoms, 432 k-points, bands at 1 k-point): 8 s each on 4 vCPUs (AMD EPYC).", "Together these used 73 vCPU-minutes."]}}